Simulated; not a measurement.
{"formula": "ScPdAs", "space_group": "P-62m", "property": "plasma frequency and Fermi velocity", "method": {"name": "r²SCAN", "program": "The DFT code and BoltzTraP2 26.3.1", "known_error": "In our tests on 28 metals, its plasma frequencies missed the measured ones by 13% in the median and were mostly too high, most of all in the magnets Fe and FeSn, at 1.7 and 2.6 times the measured."}, "notes": ["BoltzTraP2 interpolated the bands from 312 irreducible k-points. The sums over the Fermi surface are at 300 K, without spin–orbit coupling. The plasma frequency is Drude's, unscreened. All electrons are taken to have one mean free path λ, which isn't calculated. Correlations that make electrons heavier are left out."], "caution": "Some of these results are doubtful; see the notes after them.", "structure": {"cell": {"a": 6.81, "c": 3.843}, "sites": [["Sc", "3f", 0.4043, 0, 0], ["Pd", "3g", 0.7345, 0, 0.5], ["As", "1a", 0, 0, 0], ["As", "2d", "1/3", "2/3", 0.5]], "relaxed_in": "r²SCAN", "starting_structure": "a calculated one from the Alexandria database"}, "values": {"plasma_frequency_eV": 1.4, "rms_fermi_velocity_1e5_m_per_s": 3.25, "resistivity_times_mean_free_path_1e-16_ohm_m2": 87.6, "lowest_plasma_frequency_eV": 1.09, "highest_plasma_frequency_eV": 1.88, "resistivity_times_mean_free_path_along_best_axis_1e-16_ohm_m2": 53.1, "resistivity_times_mean_free_path_along_worst_axis_1e-16_ohm_m2": 130}, "ground_state": {"method": "r²SCAN", "program": "dft", "energy_above_hull_meV_per_atom": 12, "magnetic_order": "none"}, "notes_on_the_results": {"notes": ["The plasma frequency is 1.09 eV in the ab plane and 1.88 along c, with a root mean square of 1.40. On their own k-mesh, these sums have 0.12 states per eV and atom at the Fermi level.", "The resistivity times λ is 130 × 10⁻¹⁶ Ω m² in the ab plane and 53.1 along c, with a harmonic mean of 87.6.", "In this method it has few carriers, whose number rests on a slight overlap of the bands, so these figures are only rough.", "The remaining notes are on the crystal's structure and ground state.", "The crystal lies 12 meV per atom above another structure of this formula, one from OQMD in space group Pnma."]}, "run_times": {"this_property": ["r²SCAN single point with band energies, 2 runs (9 atoms, 360 k-points): 18 s (bands at 56 k-points) and 27 s (bands at 126 k-points) on 4 vCPUs (AMD EPYC).", "r²SCAN single point with band energies, 3 runs (9 atoms, 360 k-points): from 11 s (bands at 312 k-points) to 14 s (bands at 320 k-points) on 16 vCPUs (AMD EPYC), summing to 37 s.", "BoltzTraP2, band interpolation and Boltzmann transport, 3 runs (9 atoms, 5 bands): from 3 s (56 irreducible k-points) to 5 s (312 irreducible k-points) on 4 vCPUs (AMD EPYC), summing to 12 s.", "Together these used 14 vCPU-minutes."]}}